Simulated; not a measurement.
{"formula": "Rb2K3InBr6", "space_group": "C2/m", "property": "refractive index and optical absorption", "method": {"name": "r²SCAN+rVV10 by independent particles, moved to HSE06's gap, without excitons, local fields, phonons or spin–orbit coupling", "program": "dft", "known_error": "In our tests on 54 crystals with direct gaps over 1.2 eV, it missed the refractive index measured below the gap by 3% on average, while Abbe numbers were about a quarter too high, and absorption near the edge was often only half the measured."}, "notes": ["The onsets rest on HSE06's gap, which is too narrow in such halides, and leave out excitons, which lower a real edge and so take back part of that error. In our tests on five, that gap lay from 1.5 eV under the measured edge of absorption to 0.3 above it.", "Coordinates of k are in the reciprocal axes of the conventional cell.", "The remaining notes are on the crystal's structure and ground state.", "The gap of a halide in r²SCAN+rVV10 is typically 25 to 35% too narrow, by our tests."], "structure": {"cell": {"a": 20.531, "b": 4.69, "c": 9.425, "beta": 103.85}, "sites": [["Rb", "4i", 0.3347, 0, 0.1701], ["K", "2a", 0, 0, 0], ["K", "4i", 0.3333, 0, 0.6667], ["In", "2c", 0, 0, 0.5], ["Br", "4i", 0.164, 0, 0.0897], ["Br", "4i", 0.1671, 0, 0.5729], ["Br", "4i", 0.4964, 0, 0.7506]], "relaxed_in": "r²SCAN+rVV10", "starting_structure": "a calculated one from the Alexandria database"}, "values": {"refractive_index_at_long_wavelengths": 1.73, "electronic_permittivity": 2.99, "refractive_index_at_589_nm": 1.78, "birefringence_at_long_wavelengths": 0.007, "birefringence_at_589_nm": 0.007, "abbe_number": 22, "onset_of_direct_absorption_at_1_per_μm_eV": 4.11, "onset_above_band_gap_eV": 0.04, "onset_of_direct_absorption_at_10_per_μm_eV": 4.46, "direct_absorption_at_589_nm_per_μm": 0, "efficiency_of_an_ideal_solar_cell_0.5_μm_thick_by_direct_absorption_percent": 0.0}, "ground_state": {"method": "r²SCAN+rVV10", "program": "dft", "energy_above_hull_meV_per_atom": 21, "magnetic_order": "none"}, "notes_on_the_results": {"notes": ["Every transition is moved up by 0.52 eV, which makes the least direct gap 4.11 eV, as in HSE06. The band gap in HSE06 is 4.06 eV, and without phonons nothing is absorbed between the two.", "The transition across r²SCAN+rVV10's least direct gap, at the zone-boundary point k = (1, 0, −0.5), is allowed: its Kane energy 2|p|²/m is 1.28 eV, as a mean over polarisations.", "Some polarisation reaches 1 per μm at 4.11 eV, and at 4.44 eV all of them do, a spread of 0.34 eV. The first polarisation lies at 5° from c and the last at 8° from a, 73° apart.", "Up to 11 eV, the mean ε₂, smoothed by 0.1 eV, has peaks of 2.2 at 4.8 eV, 3.2 at 6.4 eV, 2.6 at 7.1 eV and 3.3 at 8.3 eV."]}, "run_times": {"this_property": ["HSE06 single point with band energies (12 atoms, 15 k-points, bands at 6 k-points): 19 s on 16 vCPUs (Intel Xeon).", "r²SCAN+rVV10 single point with independent-particle optics (12 atoms, 36 k-points, 125 bands, k·p interpolation between the k-points): 78 s on 4 vCPUs (Intel Xeon).", "r²SCAN+rVV10 single point with independent-particle optics (12 atoms, 36 k-points, 1 k-point for the optics, 35 empty bands): 51 s on 4 vCPUs (Intel Xeon).", "Together these used 14 vCPU-minutes."]}}